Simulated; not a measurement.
{"formula": "In3AsSe3", "space_group": "Pmn2_1", "property": "Seebeck coefficient against doping and temperature", "of": {"carriers": "holes"}, "method": {"name": "Boltzmann equation at a constant relaxation time, on r²SCAN's bands with spin–orbit coupling and without rVV10", "program": "The DFT code and BoltzTraP2 26.3.1", "known_error": "In our tests on 18 doped crystals with gaps under 1 eV in r²SCAN, it missed 76 measured coefficients by 24 μV/K in the median, and nine in ten by under 100. Our checks add no k-points between the lines that a note describes, so a value can occasionally be off by several times what they show, above all where many bands cross near an edge, as in a supercell."}, "notes": ["The undoped values hang on the gap, and the coefficient above all on the assumption that electrons and holes have the same relaxation time. At 300 K they hold only for a perfect crystal, since a real one's defects can outnumber so few carriers.", "Each mass is that of one parabolic band with as many holes and the same conductivity or Seebeck coefficient. Those are of the holes alone, and count the undoped crystal's own among them.", "While one sign of carrier conducts, the coefficient depends on how the relaxation time changes with energy, and not on its length. The second set of values has scattering in proportion to the density of states, which in doped crystals missed measurements by more, nearly always falling short, and sometimes had the wrong sign.", "The highest power factor is sought among the dopings of 10¹⁷ to 10²¹ per cm³ that give the coefficient the carriers' own sign, and leave the Fermi level within 0.5 eV of the gap.", "Doping only moves the Fermi level in the static crystal's bands, which is crude at 10²¹ per cm³. Phonon drag and polarons are left out, and whether the crystal can be so doped or so heated isn't calculated."], "caution": "Some of these results are doubtful; see the notes after them.", "values": {"net_doping_per_cm3": [1e+18, 1e+19, 1e+20, 1e+21], "seebeck_coefficient_microvolt_per_K": {"300 K": [556, 359, 168, 33], "600 K": [516, 430, 235, 67], "900 K": [-172, 364, 275, 96]}, "seebeck_coefficient_with_scattering_by_density_of_states_microvolt_per_K": {"300 K": [521, 324, 138, 4], "600 K": [-412, 341, 200, 38], "900 K": [-314, -320, 196, 69]}, "seebeck_coefficient_by_axis_microvolt_per_K": {"a": {"300 K": [557, 360, 169, 38], "600 K": [578, 433, 238, 72], "900 K": [2, 426, 280, 100]}, "b": {"300 K": [641, 443, 244, 29], "600 K": [-612, 295, 286, null], "900 K": [-383, -466, null, null]}, "c": {"300 K": [552, 354, 164, 1], "600 K": [393, 413, 218, 20], "900 K": [-291, 224, 245, 55]}}, "conductivity_over_relaxation_time_1e18_per_ohm_m_s": {"300 K": [0.029, 0.29, 2.8, 20], "600 K": [0.028, 0.25, 2.5, 18], "900 K": [0.19, 0.25, 2.2, 17]}, "conductivity_over_relaxation_time_by_axis_1e18_per_ohm_m_s": {"a": {"300 K": [0.073, 0.73, 7.2, 52], "600 K": [0.069, 0.65, 6.4, 49], "900 K": [0.27, 0.61, 5.6, 45]}, "b": {"300 K": [8.1e-05, 0.00083, 0.01, 0.18], "600 K": [0.0023, 0.0015, 0.014, 0.15], "900 K": [0.13, 0.026, 0.018, null]}, "c": {"300 K": [0.013, 0.13, 1.3, 7.0], "600 K": [0.014, 0.11, 1.1, 5.8], "900 K": [0.16, 0.11, 0.84, 4.9]}}, "undoped_seebeck_coefficient_microvolt_per_K": {"300 K": -706, "600 K": -354, "900 K": -244}, "undoped_seebeck_coefficient_with_scattering_by_density_of_states_microvolt_per_K": {"300 K": -894, "600 K": -435, "900 K": -284}, "undoped_seebeck_coefficient_by_axis_microvolt_per_K": {"a": {"300 K": -472, "600 K": -210, "900 K": -132}, "b": {"300 K": -952, "600 K": -498, "900 K": -352}, "c": {"300 K": -824, "600 K": -431, "900 K": -310}}, "undoped_conductivity_over_relaxation_time_1e18_per_ohm_m_s": {"300 K": 4.7e-05, "600 K": 0.025, "900 K": 0.24}, "undoped_conductivity_over_relaxation_time_by_axis_1e18_per_ohm_m_s": {"a": {"300 K": 6.2e-05, "600 K": 0.032, "900 K": 0.31}, "b": {"300 K": 3.8e-05, "600 K": 0.02, "900 K": 0.2}, "c": {"300 K": 4.2e-05, "600 K": 0.022, "900 K": 0.22}}, "undoped_carriers_of_each_sign_per_cm3": {"300 K": 180000000000000.0, "600 K": 1.1e+17, "900 K": 1.2e+18}, "fermi_level_below_the_valence_band_top_eV": {"300 K": [-0.11, -0.05, 0.03, 0.21], "600 K": [-0.27, -0.15, -0.02, 0.19], "900 K": [-0.4, -0.26, -0.08, 0.18]}, "conductivity_mass_in_electron_masses": {"300 K": [0.98, 0.98, 1.0, 1.4], "600 K": [1.1, 1.1, 1.1, 1.5], "900 K": [1.3, 1.3, 1.3, 1.7]}, "seebeck_mass_in_electron_masses": {"300 K": [1.6, 1.6, 1.6, 1.1], "600 K": [1.4, 1.4, 1.4, 1.1], "900 K": [1.3, 1.3, 1.3, 1.1]}, "highest_power_factor_over_relaxation_time_1e10_W_per_m_K2_s": {"300 K": 8.0, "600 K": 15, "900 K": 21}, "doping_at_that_power_factor_per_cm3": {"300 K": 1e+20, "600 K": 2e+20, "900 K": 3e+20}, "seebeck_coefficient_at_that_power_factor_microvolt_per_K": {"300 K": 160, "600 K": 172, "900 K": 175}, "gap_of_these_bands_eV": 0.55}, "structure": {"cell": {"a": 4.159, "b": 16.59, "c": 5.913}, "sites": [["In", "2a", 0, 0.0657, 0], ["In", "2a", 0, 0.3004, 0.0016], ["In", "2a", 0, 0.566, 0.0095], ["As", "2a", 0, 0.433, 0.2455], ["Se", "2a", 0, 0.1826, 0.2727], ["Se", "2a", 0, 0.7041, 0.2231], ["Se", "2a", 0, 0.9282, 0.2207]], "relaxed_in": "r²SCAN+rVV10", "starting_structure": "a calculated one from the Alexandria database"}, "ground_state": {"method": "r²SCAN+rVV10", "program": "dft", "energy_above_hull_meV_per_atom": 18, "magnetic_order": "none"}, "notes_on_the_results": {"notes": ["The undoped crystal's own electrons and holes change the coefficient by 10 μV/K or more up to 10¹⁸ per cm³ at 600 K and up to 10¹⁹ at 900 K, and the second set's often at heavier doping and lower temperature too. Those values, of which some even have their sign reversed, hang on the gap, and on giving electrons and holes the same relaxation time. r²SCAN usually makes a gap too narrow. HSE06 gives these bands a gap of 1.01 eV.", "The bands have a gap of 0.55 eV, against a gap of 0.55 eV without spin–orbit coupling.", "The sums count the calculated bands' states within 1.2 eV of the band edges, with BoltzTraP2's limit on the Fermi function's argument (fd._FD_XMAX) set to 60. For the second set, our script finds the mean squared velocity at each energy in bins of 0.005 meV, on up to eight randomly shifted k-meshes.", "BoltzTraP2 interpolated the bands from 285 k-points that symmetry leaves distinct, and misses further points near the edges by about 1 meV. The crystal's lattice planes lie up to 16.6 Å apart, so each k-point near a band edge was put on a line of 16 across the zone, at right angles to those planes. As a check, the sums were repeated with lines of half as many, and with a Fourier series that is smoother from one line to the next, each time with other random shifts. That changes the given tables of Seebeck coefficients and conductivities by 5% or less, with a coefficient's size taken as at least 86 μV/K and at most 500. Any that it changes by over 5%, or doesn't give, is null, as is an axis's coefficient wherever its conductivity is. So is any mass or power factor that rests on one, or itself changes by over 10%, or whose best doping isn't settled.", "The values without an axis are for grains of all orientations side by side. It can conduct under 5% as well along b as it does at best, so the coefficient there is of little use, and a few carriers of the other sign can set it.", "The remaining notes are on the crystal's structure and ground state.", "At its size, the gap in r²SCAN+rVV10 is typically 20 to 40% too narrow, by our tests, and can be under half the real one."]}, "run_times": {"this_property": ["r²SCAN single point, 2 runs (14 atoms): 18 s (24 k-points) and 41 s (100 k-points) on 4 vCPUs (AMD EPYC).", "r²SCAN single point with band energies (14 atoms, 72 k-points, bands at 82 k-points): 26 s on 16 vCPUs (AMD EPYC).", "r²SCAN single point with band energies (14 atoms, 72 k-points, bands at 4 k-points): 35 s on 4 vCPUs (AMD EPYC).", "r²SCAN+SOC single point with band energies, 4 runs (14 atoms, 48 k-points): from 37 s (bands at 9 k-points) to 67 s (bands at 50 k-points) on 16 vCPUs (AMD EPYC), summing to 3.3 min.", "r²SCAN+SOC single point with band energies, 2 runs (14 atoms, 48 k-points, bands at 102 k-points): 3.7 to 4.8 min each on 16 vCPUs (Intel Xeon).", "BoltzTraP2, band interpolation and Boltzmann transport, 3 runs (14 atoms, 18 bands): from 21 s (169 irreducible k-points) to 24 s (285 irreducible k-points) on 4 vCPUs (Intel Xeon), summing to 69 s.", "Together these used 3.4 vCPU-hours."]}}